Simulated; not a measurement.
{"formula": "La4PTe3", "space_group": "I4/mmm", "property": "Bader charges", "method": {"name": "r²SCAN+rVV10, with Bader's analysis of the density", "program": "our DFT code", "known_error": "In our tests on over 100 crystals, our DFT code's and VASP's mean charges of an element differed by 0.01 e in the median, and by about 0.3 e at most, in perchlorates, where our DFT code's match a calculation with all the electrons."}, "notes": ["Sites are numbered by element in the order of the structure's list, and are given only where an element's atoms differ by 0.05 e or more.", "A Bader charge is not an oxidation state: in a salt it's usually smaller, and in an alloy it also counts how the atoms share the space.", "Our own script averages the atoms' charges, and gives any maximum of the density on a bond between two like atoms of a non-metal or metalloid to those atoms.", "Electrons between the atoms, as in an electride, count as an atom's unless the density has a maximum there.", "The values leave out spin–orbit coupling."], "caution": "The crystal's structure or ground state is in some doubt; see the notes after the results.", "values": {"mean_charges_e": {"La": 1.54, "P": -1.88, "Te": -1.43}, "charges_of_unlike_sites_e": {"La1": 1.57, "La2": 1.52, "Te1": -1.39, "Te2": -1.45}, "mean_basin_volumes_Å3": {"La": 24.3, "P": 36.1, "Te": 41.7}}, "structure": {"cell": {"a": 6.365, "c": 12.75}, "sites": [["La", "4c", 0, 0.5, 0], ["La", "4e", 0, 0, 0.2287], ["P", "2a", 0, 0, 0], ["Te", "2b", 0, 0, 0.5], ["Te", "4d", 0, 0.5, 0.25]], "relaxed_in": "r²SCAN+rVV10", "starting_structure": "a calculated one, made by putting other elements into a structure from the Materials Project or the Crystallography Open Database and relaxing it with the learned potential PET-OMat"}, "ground_state": {"method": "r²SCAN+rVV10", "program": "our DFT code", "energy_above_hull_meV_per_atom": 50, "magnetic_order": "none"}, "notes_on_the_results": {"notes": ["The remaining notes are on the crystal's structure and ground state.", "Another structure of this formula, one from Alexandria in space group Cmmm, lies 44 meV per atom below the crystal."]}, "run_times": {"this_property": ["Our DFT code, r²SCAN+rVV10 single point with Bader charges (8 atoms, 392 k-points): 35 s on 4 vCPUs (AMD EPYC)."]}}